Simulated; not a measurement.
{"formula": "LaAu4Zn2Al", "space_group": "R-3m", "property": "orbital make-up of the electronic states", "method": {"name": "r²SCAN, with Löwdin's projections of the states", "program": "our DFT code", "known_error": "In our tests on 61 crystals, our DFT code and VASP agreed within 0.05 eV on a centre and 1 point on a share nine times in ten, but another choice of orbitals often changes a share by 10 to 60% of itself, and typically moves a centre by 0.1 eV, or by 0.3 for an early metal's d and 0.7 for a metal's p."}, "notes": ["Our DFT code projects the states on free atoms' orbitals, made orthogonal by Löwdin's method, and our own script averages over energy, so counts and shares are approximate.", "A shell's centre is the mean energy of the middle 80% of its filled states, over all its element's atoms, and its marks are the means around their 10% and 90% points. Its count includes its share of the bonds, so a formally empty shell has one too.", "In our tests against measurement (in arXiv:1505.05245 and arXiv:2007.11150), r²SCAN put the d states of Zn and Cd 1.6 to 3.2 eV too high.", "Energies are from the Fermi level, and states are counted down to −12 eV, or −17 for La 5d, Zn 3d and Al 3p. A shell may have gaps between its marks, so its centre is a mean and needn't be a level. Weight in a distant band can pull a mark far out, and the centre too.", "Densities of states are of both spins, and are converged to about 5%, except beside narrow peaks and in dips. Those at the Fermi level are averaged over about 0.1 eV, so beside a steep edge they take in its tail.", "The d shell of La is wide enough to take in part of the neighbours' states, so its weight in the filled states and at the Fermi level can be too high.", "The f shell of La is empty in the free atom, so its count is mixed in from other states, and its weight in the filled states and at the Fermi level depends much on the projection.", "These states are calculated without spin–orbit coupling, which would split Au 5d."], "caution": "Some of these results are doubtful; see the notes after them.", "structure": {"cell": {"a": 4.425, "c": 27.164}, "sites": [["La", "3a", 0, 0, 0], ["Au", "6c", 0, 0, 0.1353], ["Au", "6c", 0, 0, 0.4018], ["Zn", "6c", 0, 0, 0.2422], ["Al", "3b", 0, 0, 0.5]], "relaxed_in": "r²SCAN", "starting_structure": "a calculated one from the Alexandria database"}, "values": {"filled_shells": {"La 5d": {"electrons_per_atom": 2.3, "centre_eV": -2.38, "lower_mark_eV": -6.0, "upper_mark_eV": -0.3}, "La 4f": {"electrons_per_atom": 0.2, "centre_eV": -2.23, "lower_mark_eV": -5.5, "upper_mark_eV": -0.2}, "Au 5d": {"electrons_per_atom": 9.7, "centre_eV": -5.13, "lower_mark_eV": -6.8, "upper_mark_eV": -3.8}, "Zn 3d": {"electrons_per_atom": 10.0, "centre_eV": -7.62, "lower_mark_eV": -7.9, "upper_mark_eV": -6.5}, "Al 3p": {"electrons_per_atom": 2.7, "centre_eV": -4.53, "lower_mark_eV": -8.2, "upper_mark_eV": -0.5}}, "states_at_the_fermi_level_per_eV_per_atom": 0.32, "mean_states_per_eV_per_atom_in_ranges_from_the_fermi_level": {"−1.5 to 0 eV": 0.36, "−0.3 to 0 eV": 0.35, "0 to 0.3 eV": 0.37, "0 to 1.5 eV": 0.38}, "shares_at_the_fermi_level_percent": {"La 5d": 29, "Al 3p": 16, "Au 5d": 11, "La 4f": 3, "the rest": 41}, "states_at_the_fermi_level_per_eV_per_atom_of_its_element": {"La 5d": 0.75, "La 4f": 0.081, "Au 5d": 0.071, "Zn 3d": 0.006, "Al 3p": 0.4}}, "ground_state": {"method": "r²SCAN", "program": "our DFT code", "energy_above_hull_meV_per_atom": 69, "magnetic_order": "none"}, "notes_on_the_results": {"notes": ["Within 1.5 eV of the Fermi level the density of states, per eV and atom and averaged over about 0.1 eV, is highest (0.47) at −0.35 eV. Within 1.5 eV of the Fermi level it is lowest (0.30) at −1.10 eV.", "The rest of the states lies in shells that aren't named, such as most elements' outer s, or in no orbital, as between the atoms. At the Fermi level it is so large that the named shells are a poor description. Most metals' empty p shells aren't projected on, so their neighbours' counts and shares take in part of that weight."]}, "run_times": {"this_property": ["Our DFT code, r²SCAN single point with density of states (8 atoms, 9×9×9 k-mesh, 17×17×17 k-mesh for the density of states): 16 s on 16 vCPUs (AMD EPYC)."]}}